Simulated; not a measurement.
{"formula": "PdSeO3", "space_group": "P2_1/m", "property": "point defect", "of": {"defect": "Er on Pd's site"}, "method": {"name": "r²SCAN+rVV10 supercell at one k-point, searched from several starting structures in PBEsol, corrected for its size, and set against HSE06's band edges, with the 4f electrons of Er held in the core, as many as Er³⁺ has", "program": "VASP 6.6.1, with our DFT code for the band edges and the permittivity, and pydefect 0.10.1 for the correction", "known_error": "This sort of defect wasn't checked systematically, but donors' levels deeper than 0.1 eV were 0.4 eV from measured ones on average, and anion vacancies' 0.6 eV; any level at which the 4f shell of Er gains or loses an electron is missing, and so is any charge that needs one; formation energies were 0.5 eV off for Schottky and Frenkel pairs, nearly all in halides, and a like calculation of neutral oxygen vacancies was 0.8 eV off."}, "notes": ["Charges from +1 to −1 were calculated, in a supercell of 60 atoms whose images lie 9.9 Å apart. There, at one mean-value k-point, away from Γ, VASP relaxed ten defect structures with PBEsol, and then, with r²SCAN+rVV10, the best at each charge that the defect held. A relaxation stops, often at its first step in the second functional, once it is predicted to gain under 4 meV more in the first or 8 meV in the second, and that gain is counted. One that runs out of steps may have up to 50 meV left. The size correction (after Kumagai and Oba) uses a static permittivity of 5.1 to 7.5 by axis.", "Only the nearest neighbours are listed, so longer bonds may be left out. In such a compound of Pd, HSE06's gap may be too wide as well as too narrow, and the levels' depths err with it. The edges' error also passes into the formation energies of charged states, and of those with a shallow or localised carrier.", "The remaining notes are on the crystal's structure and ground state.", "In our tests on compounds of Rh, Ir, Pd, Pt or Au with oxygen or a halogen, the gap in r²SCAN+rVV10 was typically 30 to 50% narrower than HSE06's, which may itself be too wide."], "caution": "Some of these results are doubtful; see the notes after them.", "structure": {"cell": {"a": 3.87, "b": 6.385, "c": 6.112, "beta": 96.4}, "sites": [["Pd", "2a", 0, 0, 0], ["Se", "2e", 0.4376, 0.25, 0.6696], ["O", "2e", 0.2926, 0.25, 0.9411], ["O", "4f", 0.2966, 0.5395, 0.2901]], "relaxed_in": "r²SCAN+rVV10", "starting_structure": "a measured one from the Crystallography Open Database"}, "values": {"host_band_gap_eV": 2.84, "stable_charges": [1, 0], "further_charges_may_be_stable": true, "transition_levels": [{"charges": "+1/0", "above_valence_band_eV": 1.7, "below_conduction_band_eV": 1.15}], "formation_energy_with_fermi_level_at_valence_band_top_eV": {"+1": 1.25, "0": 2.94}, "formation_energy_with_fermi_level_in_mid_gap_eV": 2.67, "growth_for_these_energies": {"chemical_potentials_from_elements_at_0_K_eV": {"Er": -9.93, "Pd": -0.3}, "in_equilibrium_with": ["solid PdO from the Materials Project", "solid PdSe₂O₅ from the Materials Project", "solid PdSe from the Materials Project", "solid Er₂(SeO₃)₃ from the Materials Project"]}, "unpaired_electrons_outside_4f_shells": {"+1": 0, "0": 1}, "capture_of_a_carrier": {"charge_before": 0, "captures": "hole", "zero_phonon_line_eV": 1.7, "relaxation_energy_eV": 0.69, "mean_phonon_energy_meV": 52, "huang_rhys_factor": 13.4, "classical_barrier_to_nonradiative_capture_eV": 0.36, "emission_peak_if_radiative_eV": 1.0, "emission_width_at_300_K_eV": 0.51}}, "ground_state": {"method": "r²SCAN+rVV10", "program": "our DFT code", "energy_above_hull_meV_per_atom": 5, "magnetic_order": "none"}, "notes_on_the_results": {"notes": ["Aligned by the mean electrostatic potential, HSE06's valence-band top lies 0.87 eV below r²SCAN+rVV10's, and its conduction-band bottom 0.63 eV above r²SCAN+rVV10's, whose gap is 1.34 eV with the supercell's settings. Unless it is said below, a deep level stays put while those edges move, so its depth changes by that edge's shift.", "At a charge of +1, it has 6 O at 2.17 to 2.45 Å, where Pd had 4 O at 2.02 Å, and lies 0.8 Å off the site. At a charge of 0, with one unpaired electron and 70% of the atoms' spin on one Pd, it has 6 O at 2.19 to 2.49 Å, where Pd had 4 O at 2.02 Å, and lies 0.8 Å off the site.", "By these energies the crystal can't form from O₂ at 1000 K and 1 bar (−1.10 eV for O), so, of the growths that its competing phases allow, the one that needs the least of that gas is taken, whether or not it is the best. These energies put the crystal 5 meV per atom above its competing phases of other formulas, which is within the functional's error, so it is taken as level with them, which narrows the chemical potentials' range or fixes them.", "At a charge of 0 the defect can capture a hole from the valence-band top, which frees 1.70 eV. The atoms then move, by 3.1 amu^½ Å in mass-weighted distance, and give 0.69 eV to phonons, so the emission peaks at 1.00 eV. Of that relaxation, 0.08 eV is the correction for the cell's size, mostly for the ions' polarisation beyond it. The motion and its forces are only those within the cell. By the forces that set off that motion, the phonons' mean energy is 52 meV, and so the Huang–Rhys factor is 13. That makes the band 0.45 eV wide at half its height in the cold, and 0.51 eV at 300 K. The two states' parabolas cross 0.36 eV up, which is the classical barrier to capture without light. Any error in HSE06's gap passes into these energies. Stiff modes rule the phonons' mean energy, so the Huang–Rhys factor is a lower bound. This isn't the light of a transition within Er's own d or f shells, which wasn't calculated. In our tests in GaN, this method's emission peaks were 0.15 to 0.9 eV too low.", "The 4f electrons of Er are held in the core, so any band edge, level or trapping that they would bring is left out. At a charge of −1 the extra electrons spread widely from each of the search's usual starting structures that settled in PBEsol, whose conduction band lies too low. A DX centre isn't ruled out.", "With the Fermi level at the valence-band top, the formation energy is 6.83 eV at a charge of −1. By these runs that charge is never stable, and in a larger cell the defect may not keep it."]}, "run_times": {"this_property": ["Our DFT code, r²SCAN single point, 2 runs (10 atoms): 4 s (60 k-points) and 9 s (240 k-points) on 4 vCPUs (Intel Xeon 6975P-C).", "Our DFT code, r²SCAN single point with band energies, 4 runs (10 atoms): from 6 s (60 k-points, bands at 29 k-points) to 31 s (60 k-points, bands at 144 k-points) on 4 vCPUs (Intel Xeon), summing to 61 s.", "Our DFT code, HSE06 single point with band energies (10 atoms, 112 k-points, bands at 3 k-points): 76 s on 16 vCPUs (AMD EPYC).", "Our DFT code, r²SCAN DFPT Γ-point phonons, permittivity and Born charges with their ground state (10 atoms, 108 k-points, further k-points of its own for the field's response): 64 s on 4 vCPUs (AMD EPYC 9R45).", "pydefect, finite-size charge corrections, 10 runs: 2 to 3 s each on 4 vCPUs (AMD EPYC), summing to 24 s.", "Its runs, timed or not, include those on the perfect crystal, and any on an element, but not those behind its hull of competing phases."]}}